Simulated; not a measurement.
{"formula": "KAgOsBr6", "space_group": "P312", "property": "magnetic ground state among collinear orders", "method": {"name": "r²SCAN+rVV10", "program": "dft", "known_error": "On insulators without a U in our tests, it told rightly whether a magnet has a net moment or is an antiferromagnet in 124 of 135, missed measured ordered moments by 0.4 μB on average, and gave an order to 9 of 22 that really have none. Its competing phases and elements may have used any of our builds. Put on one zero, their energies agreed within 0.13 meV per atom in nine of ten, but about one magnetic run in fifty ended in another state."}, "notes": ["The moments are spins alone, and a site's is that within a sphere whose radius is about 0.4 of its atom's shortest bond. That holds only a third to three quarters of a 4d or 5d ion's spin.", "The values with spin–orbit coupling rest on a further run, with no atom moved and the spins started along c. All the others leave it out.", "Without a U, the gap in r²SCAN+rVV10 of a compound with moments on an open d shell can be several times too narrow.", "The magnetic orders were compared without spin–orbit coupling, which is strong on Os, and can change which is lowest."], "caution": "Some of these results are doubtful; see the notes after them.", "values": {"magnetic_order": "antiferromagnetic", "kind_of_order_is_decided_in_this_method": true, "net_moment_μB_per_formula_unit": 0.0, "site_moments_μB": {"Ag": [0.04, -0.04], "Os": [1.19, -1.19], "Br": [0.06, -0.06, 0.02, -0.02]}, "with_spin_orbit": {"sizes_of_spin_moments_μB": {"Os": 1.07}}, "without_it_on_the_same_k_points": {"sizes_of_spin_moments_μB": {"Os": 1.19}}, "list_of_orders_from_another_structure_or_filling": [{"order": "the ground state's order (spins opposed in all of the Os–Os pairs at 6.67 Å, none at 6.93 Å and none at 7.06 Å)", "energy_meV_per_magnetic_atom": -4.8}, {"order": "spins opposed in none of the Os–Os pairs at 6.67 Å, all at 6.93 Å and half at 7.06 Å", "energy_meV_per_magnetic_atom": -0.6}, {"order": "parallel spins", "energy_meV_per_magnetic_atom": 0}, {"order": "spins opposed in all of the Os–Os pairs at 6.67 Å, none at 6.93 Å and all at 7.06 Å", "energy_meV_per_magnetic_atom": 0.7}]}, "structure": {"cell": {"a": 7.018, "c": 6.672}, "sites": [["K", "1a", 0, 0, 0], ["Ag", "1d", "1/3", "2/3", 0.5], ["Os", "1f", "2/3", "1/3", 0.5], ["Br", "6l", 0.3852, 0.0368, 0.7161]], "relaxed_in": "r²SCAN+rVV10", "starting_structure": "a calculated one from the Alexandria database"}, "ground_state": {"method": "r²SCAN+rVV10", "program": "dft", "energy_above_hull_meV_per_atom": 65}, "notes_on_the_results": {"notes": ["By their coarse meshes of k-points, the list's energies can be several meV off.", "The runs in the list of orders had another structure, spin state or filling of the orbitals than the ground state, so their energies don't measure the coupling of its spins.", "Spins are opposed in all of the Os–Os pairs at 6.67 Å and in none at 7.02 Å. The spins form alternating (001) layers, 6.7 Å apart. With its spins parallel, the net moment is 2.00 μB per formula unit, which counts the spin outside the spheres too.", "This is the lowest state found from 19 collinear starts. The list's distances and energies, per Os, are from rougher runs with fewer k-points, on one structure close to the final one. With the two compared states relaxed and with the full k-points, this state lies 4.7 meV per Os below parallel spins. The list leaves out further states, from +6.4 up.", "Parallel spins gain 21 meV per Os on leaving the crystal's symmetry, under which the electrons share a degenerate level's orbitals equally. That comes from filling some of those orbitals rather than others, together with the distortion, and mostly from the filling if the atoms hardly move. The comparison of the orders allows for it.", "A distortion to a lower symmetry strains the crystal by up to 1.7% and shifts atoms by up to 0.08 Å, which is averaged out in the structure that is given. Before that averaging, Os has 6 Br (2 at 2.47, 2 at 2.49 and 2 at 2.51 Å)."]}}